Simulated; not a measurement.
{"formula": "Fe7Al12", "space_group": "P-1", "property": "surface energy and work function", "of": {"face": "(0 1 0)", "terminations": ["Al, with FeAl at 0.28 Å beneath it as cut", "Al, with Fe at 0.20 Å, Al at 0.42 Å, Al at 1.07 Å and Fe at 1.18 Å beneath it as cut"]}, "method": {"name": "r²SCAN on a slab", "program": "dft", "known_error": "In our r²SCAN tests on four faces of Fe and Ni, work functions were 0.25 to 1.0 eV too low, and Fe's mean surface energy matched measurement; other magnets' are untested."}, "notes": ["The slab was started in the crystal's magnetic order, and no other was tried at the face.", "The surface stress is rough: in our test on one face of a metal, it went from 0.8 to 1.9 N/m with the mesh and the thickness.", "The moments are sizes, for each element's outermost atoms, however deep those lie. Each is within a sphere whose radius is about 0.4 of its atom's shortest bond, so a change in that bond at the face changes the value by that alone.", "The slab's two sides differ, so its energy and stress are their means, and any pair of numbers is in the order of the terminations.", "The slab is bare and stoichiometric. A learned potential (PET-OMat) chose its cut and starting positions, from which r²SCAN relaxed it, with its middle held. A reconstruction may have been missed, and no other thickness was tried.", "The remaining notes are on the crystal's structure and ground state.", "r²SCAN puts the magnetic metals Cr, Fe and Co too low in energy beside many of their compounds, so one that has been made can seem unstable, most of all where that element is among its competing phases.", "r²SCAN can give a metal moments that are too large, or that the real one lacks, and can choose the wrong order."], "values": {"mean_surface_energy_J_per_m2": 1.8, "work_function_eV": [4.44, 4.41], "mean_tensile_surface_stress_averaged_over_directions_N_per_m": 1.7, "outer_atoms_move_out_from_slab_middle_A": [{"Al": -0.01}, {"Al": 0.01}], "moment_within_spheres_of_topmost_atoms_μB": [{"Fe": 2.43}, {"Fe": 2.38}], "their_moment_within_spheres_in_the_crystal_μB": [{"Fe": 2.02}, {"Fe": 2.03}]}, "structure": {"cell": {"a": 4.83, "b": 6.363, "c": 8.789, "alpha": 89.24, "beta": 73.76, "gamma": 83.15}, "sites": [["Fe", "1a", 0, 0, 0], ["Fe", "2i", 0.1058, 0.3411, 0.119], ["Fe", "2i", 0.2467, 0.5212, 0.5894], ["Fe", "2i", 0.4426, 0.8435, 0.4222], ["Al", "2i", 0.1187, 0.1875, 0.4759], ["Al", "2i", 0.1812, 0.295, 0.8249], ["Al", "2i", 0.2502, 0.8793, 0.7102], ["Al", "2i", 0.2882, 0.5462, 0.3013], ["Al", "2i", 0.3511, 0.9818, 0.1643], ["Al", "2i", 0.3445, 0.6609, 0.9653]], "relaxed_in": "r²SCAN", "starting_structure": "a calculated one from the Materials Project", "slab": {"atoms": 76, "thickness_A": 12.6, "surface_cell": {"a": 8.77, "b": 9.66, "gamma": 105.7}}}, "ground_state": {"method": "r²SCAN", "program": "dft", "energy_above_hull_meV_per_atom": 23, "magnetic_order": "antiferromagnetic"}, "notes_on_the_results": {"notes": ["The cut breaks 22.1 Fe–Al (2.47 to 2.58 Å), 19.6 Al–Al (2.72 to 3.02 Å) and 7.4 Fe–Fe (2.59 to 2.62 Å) bonds per nm², for the two new faces together.", "Another cut of this face gives 1.74 J/m², as the mean of its two sides.", "The remaining notes are on the crystal's structure and ground state.", "Against the structure on which the magnetic orders were first compared, the lowest one's relaxation shifts atoms by up to 0.10 Å."]}, "run_times": {"this_property": ["The learned potential PET-OMat, first guess at the structure, which DFT may not use (38 atoms): 8 s on 4 vCPUs (AMD EPYC).", "The learned potential PET-OMat, screening and relaxations of candidate slabs, 4 runs: from 80 s (at most 96 atoms, 1 face) to 3.7 min (at most 179 atoms, 9 faces) on 16 vCPUs, summing to 8.4 min.", "r²SCAN relaxation in a fixed cell, 3 runs (76 atoms, spin-polarised, cell with vacuum, 6 steps): from 5.0 min (20 k-points) to 7.1 min (24 k-points) on 16 vCPUs (AMD EPYC), summing to 17 min.", "r²SCAN single point, 6 runs (spin-polarised): from 1.9 min (38 atoms, 432 k-points) to 8.1 min (76 atoms, 45 k-points, cell with vacuum) on 16 vCPUs (AMD EPYC), summing to 27 min.", "r²SCAN relaxation in a fixed cell, 2 runs (76 atoms, spin-polarised, cell with vacuum): 3.5 min (20 k-points, 6 steps) and 9.4 min (24 k-points, 9 steps) on 16 vCPUs (AMD EPYC).", "r²SCAN single point, 2 runs (76 atoms, spin-polarised, cell with vacuum): 5.1 min (42 k-points) and 6.5 min (54 k-points) on 16 vCPUs (AMD EPYC).", "Together these used 20 vCPU-hours.", "These runs were for 5 cuts of its faces together."]}}